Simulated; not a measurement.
{"pair": "Y–Cd", "atomic_numbers": [39, 48], "series": ["Short-range repulsion between Y and another atom", "Short-range repulsion between Cd and another atom"], "about": "The energy of two neutral atoms as they're pushed together, over that of the separate atoms in the same method. It sets how an ion scatters and slows in plasma etching, sputtering and implantation. Each value is that of the lowest electronic state found with the nuclei at rest. A real collision can be too fast to stay in that state, and can eject electrons, and in a solid the neighbours change the last few eV.", "method": "All-electron calculations in PySCF, spin-unrestricted, with scalar relativity (spin-free X2C), Gaussian nuclei, density fitting and no spin–orbit coupling. The basis is Dyall's uncontracted all-electron triple-zeta one, to which we added even-tempered diffuse functions, and d and f functions in its gaps. It has no counterpoise correction. Of the functionals, r²SCAN is the main one, and only ωB97M-V has a term for dispersion.", "search": "At each distance r²SCAN searched the spins and the numbers of filled σ, π, δ and φ orbitals, in the like double-zeta basis, with real orbitals and the symmetry C2v. It moved one electron at a time, tried the neighbouring distances' configurations and orbitals, and tried opposite spins on the two atoms. The other methods ranked up to twelve of its configurations within 2 eV of its lowest, in that basis. Its own lowest few and each of theirs were then run in the triple-zeta basis, where each method gives its lowest. They all start from r²SCAN's orbitals, so they can miss a state that it puts higher or lacks, as where Hartree–Fock would part the two spins further, or slide into another of the same symmetry. No solution's stability was tested, so one may be a saddle point, and too high. For each free atom, up to eight within 2 eV were run in every method. A d-block atom was also run from every high-spin filling of its s and d orbitals, and of their hybrids. Under about 100 eV, Hartree–Fock then made a like search of its own for the pair, and gives the lower of its two results. MP2 and CCSD(T) weren't run on that search's states.", "correlated_methods": "CCSD(T) is unrestricted MP2 in the triple-zeta basis, plus the difference between CCSD(T) and MP2 in the double-zeta one, without its highest empty orbitals. For the pair it's the lowest over the configurations that are lowest in r²SCAN, ωB97M-V or MP2. A run with an amplitude over 0.6 has broken down, and isn't counted, for the pair or for an atom. CCSD(T) also needs the same Hartree–Fock determinant in both bases. So under 100 eV it isn't given where a jump in the difference between their MP2 correlation energies suggests otherwise, as at about 0.2% of points. MP2 and CCSD(T) correlate the outer 29 of the 87 electrons, and are given only at distances where a gap still lies between those and the rest. In MP2 tests of four heavy pairs that freeze shallow shells, that raised the repulsion by up to 4% at 20 to 110 eV, and by up to 16% at a few eV.", "formulas": "ZBL, Kr–C and Molière aren't calculations of this pair. They're the general screened Coulomb formulas that simulators of sputtering and implantation use, with the last two on Firsov's screening length, as in SDTrimSP's manual (Mutzke et al., report IPP 2019-02).", "numerical_checks": "A sample of 89 pairs was searched again, about twice as widely. Atoms with open d shells are the hardest to search, and there is one such atom in 39 of those pairs, and two in 14. Of the sample's 1845 distances, the second search was over 0.05 eV lower at 5 (at worst by 0.08 eV, for Mg–La at 2.2 Å, or 4% of its energy of 2.11 eV), and the first at 4 (at worst by 0.12 eV, for Br–Zr at 2 Å, or 7.1% of its energy of -1.67 eV). At 24 test geometries of 12 pairs, a much finer grid, exact integrals on the same density, and dropping fewer nearly dependent functions each moved r²SCAN's repulsion by at most 0.004 eV, and at most 0.7%.", "lab_check": "This sort of pair hasn't been checked against measurements, which we have only for pairs of noble gases. Pairs of noble gases missed our check against 26 curves of 14 pairs, which were fitted to the scattering of fast beams between 1954 and 1974, and mostly come from one review (Leonas, Sov. Phys. Usp. 15, 266 (1973)). At the middles of those curves, from 0.4 to 78 eV, r²SCAN's closest approach is off by a mean 5.4% (the mark was 5%, the signed mean is +3.7% and the worst 13%), CCSD(T)'s by 5.4% and the ZBL formula's by 9.7%. In its changes between pairs, of a mean 0.61 Å, r²SCAN is off by 21% (the mark was a third), with the right sign in 219 of the 222 over 0.1 Å.", "doubts": ["Some of these results are doubtful; see the notes after them."], "free_atoms_in_r²SCAN": {"Y": {"spin": 1, "highest_filled_level_eV": -3.2}, "Cd": {"spin": 0, "highest_filled_level_eV": -5.84}}, "energies_eV": [{"distance_Å": 0.3, "r²SCAN": 11038.3, "LDA": 11011.3, "PBE0": 11031.5, "ωB97M-V": 11038.0, "Hartree–Fock": 11050.7, "ZBL": 11341.6, "Kr–C": 10767.7, "Molière": 11451.1}, {"distance_Å": 0.35, "r²SCAN": 7563.2, "LDA": 7540.6, "PBE0": 7558.2, "ωB97M-V": 7563.8, "Hartree–Fock": 7576.9, "ZBL": 7590.8, "Kr–C": 7195.6, "Molière": 8007.8}, {"distance_Å": 0.4, "r²SCAN": 5284.7, "LDA": 5266.5, "PBE0": 5281.1, "ωB97M-V": 5285.2, "Hartree–Fock": 5296.6, "ZBL": 5258.7, "Kr–C": 4965.4, "Molière": 5774.2}, {"distance_Å": 0.45, "r²SCAN": 3731.9, "LDA": 3717.0, "PBE0": 3729.0, "ωB97M-V": 3732.2, "Hartree–Fock": 3741.8, "MP2": 3736.4, "CCSD(T)": 3737.4, "ZBL": 3745.0, "Kr–C": 3516.5, "Molière": 4255.5}, {"distance_Å": 0.5, "r²SCAN": 2722.3, "LDA": 2710.3, "PBE0": 2720.3, "ωB97M-V": 2723.0, "Hartree–Fock": 2730.5, "MP2": 2725.8, "CCSD(T)": 2726.8, "ZBL": 2727.5, "Kr–C": 2544.5, "Molière": 3187.0}, {"distance_Å": 0.6, "r²SCAN": 1561.7, "LDA": 1553.2, "PBE0": 1560.5, "ωB97M-V": 1563.0, "Hartree–Fock": 1568.5, "MP2": 1564.6, "CCSD(T)": 1565.5, "ZBL": 1524.5, "Kr–C": 1402.9, "Molière": 1849.2}, {"distance_Å": 0.7, "r²SCAN": 938.0, "LDA": 931.3, "PBE0": 937.1, "ωB97M-V": 939.0, "Hartree–Fock": 944.0, "MP2": 940.5, "CCSD(T)": 941.3, "ZBL": 898.1, "Kr–C": 815.4, "Molière": 1107.1}, {"distance_Å": 0.8, "r²SCAN": 562.3, "LDA": 557.1, "PBE0": 561.6, "ωB97M-V": 563.1, "Hartree–Fock": 566.9, "MP2": 563.5, "CCSD(T)": 564.3, "ZBL": 550.1, "Kr–C": 492.7, "Molière": 677.4}, {"distance_Å": 0.9, "r²SCAN": 341.2, "LDA": 337.5, "PBE0": 340.9, "ωB97M-V": 342.0, "Hartree–Fock": 344.6, "MP2": 341.7, "CCSD(T)": 342.6, "ZBL": 347.4, "Kr–C": 306.3, "Molière": 421.2}, {"distance_Å": 1.0, "r²SCAN": 214.0, "LDA": 211.2, "PBE0": 213.8, "ωB97M-V": 214.9, "Hartree–Fock": 216.9, "MP2": 214.4, "CCSD(T)": 215.2, "ZBL": 225.1, "Kr–C": 194.6, "Molière": 265.2}, {"distance_Å": 1.1, "r²SCAN": 138.6, "LDA": 136.4, "PBE0": 138.6, "ωB97M-V": 139.5, "Hartree–Fock": 141.4, "MP2": 138.9, "CCSD(T)": 139.8, "ZBL": 149.1, "Kr–C": 125.6, "Molière": 168.7}, {"distance_Å": 1.2, "r²SCAN": 92.06, "LDA": 90.19, "PBE0": 92.14, "ωB97M-V": 92.88, "Hartree–Fock": 94.77, "MP2": 92.28, "CCSD(T)": 93.15, "ZBL": 100.7, "Kr–C": 82.03, "Molière": 108.2}, {"distance_Å": 1.3, "r²SCAN": 62.2, "LDA": 60.57, "PBE0": 62.36, "ωB97M-V": 63.0, "Hartree–Fock": 64.91, "MP2": 62.34, "CCSD(T)": 63.29, "ZBL": 69.25, "Kr–C": 54.11, "Molière": 69.87}, {"distance_Å": 1.4, "r²SCAN": 42.59, "LDA": 41.15, "PBE0": 42.81, "ωB97M-V": 43.38, "Hartree–Fock": 45.26, "MP2": 42.61, "CCSD(T)": 43.55, "ZBL": 48.4, "Kr–C": 35.97, "Molière": 45.39}, {"distance_Å": 1.5, "r²SCAN": 29.51, "LDA": 28.06, "PBE0": 29.78, "ωB97M-V": 30.22, "Hartree–Fock": 32.03, "MP2": 29.43, "CCSD(T)": 30.31, "ZBL": 34.34, "Kr–C": 24.06, "Molière": 29.64}, {"distance_Å": 1.6, "r²SCAN": 20.58, "LDA": 19.23, "PBE0": 20.81, "ωB97M-V": 21.23, "Hartree–Fock": 22.92, "MP2": 20.54, "CCSD(T)": 21.32, "ZBL": 24.69, "Kr–C": 16.18, "Molière": 19.44}, {"distance_Å": 1.8, "r²SCAN": 10.09, "LDA": 9.065, "PBE0": 10.37, "ωB97M-V": 10.77, "Hartree–Fock": 12.14, "MP2": 10.29, "CCSD(T)": 10.86, "ZBL": 13.23, "Kr–C": 7.406, "Molière": 8.46}, {"distance_Å": 2.0, "r²SCAN": 4.892, "LDA": 4.132, "PBE0": 5.173, "ωB97M-V": 5.581, "Hartree–Fock": 6.617, "MP2": 5.238, "CCSD(T)": 5.653, "ZBL": 7.374, "Kr–C": 3.436, "Molière": 3.727}, {"distance_Å": 2.2, "r²SCAN": 2.22, "LDA": 1.676, "PBE0": 2.493, "ωB97M-V": 2.911, "Hartree–Fock": 3.652, "MP2": 2.668, "CCSD(T)": 2.963, "ZBL": 4.237, "Kr–C": 1.611, "Molière": 1.659}, {"distance_Å": 2.4, "r²SCAN": 0.857, "LDA": 0.487, "PBE0": 1.123, "ωB97M-V": 1.48, "Hartree–Fock": 2.053, "MP2": 1.412, "CCSD(T)": 1.459, "ZBL": 2.492, "Kr–C": 0.762, "Molière": 0.744}, {"distance_Å": 2.6, "r²SCAN": 0.209, "LDA": -0.102, "PBE0": 0.475, "ωB97M-V": 0.633, "Hartree–Fock": 1.234, "MP2": 0.539, "CCSD(T)": 0.571, "ZBL": 1.492, "Kr–C": 0.363, "Molière": 0.336}, {"distance_Å": 2.8, "r²SCAN": -0.09, "LDA": -0.423, "PBE0": 0.059, "ωB97M-V": 0.199, "Hartree–Fock": 0.811, "MP2": 0.068, "CCSD(T)": 0.134, "ZBL": 0.906, "Kr–C": 0.174, "Molière": 0.153}, {"distance_Å": 3.0, "r²SCAN": -0.265, "LDA": -0.533, "PBE0": -0.142, "ωB97M-V": -0.011, "Hartree–Fock": 0.493, "MP2": 0.007, "CCSD(T)": -0.057, "ZBL": 0.555, "Kr–C": 0.084, "Molière": 0.07}], "closest_approach": {"about": "The turning point of a head-on collision with that energy in the centre-of-mass frame, by interpolating each method's energies.", "values": [{"energy_eV": 1, "distance_Å": {"r²SCAN": 2.37, "LDA": 2.296, "PBE0": 2.429, "ωB97M-V": 2.498, "Hartree–Fock": 2.7, "MP2": 2.484, "CCSD(T)": 2.488, "ZBL": 2.76, "Kr–C": 2.327, "Molière": 2.326}, "formulas'_errors_in_%_of_r²SCAN's_distance": {"ZBL": 16.4, "Kr–C": -1.8, "Molière": -1.9}, "of_the_methods_but_Hartree–Fock": {"spread_in_%_of_r²SCAN's_distance": 8.5, "against_ZBL": "all stop the atoms closer together"}}, {"energy_eV": 3, "distance_Å": {"r²SCAN": 2.127, "LDA": 2.075, "PBE0": 2.15, "ωB97M-V": 2.191, "Hartree–Fock": 2.267, "MP2": 2.164, "CCSD(T)": 2.196, "ZBL": 2.329, "Kr–C": 2.036, "Molière": 2.053}, "formulas'_errors_in_%_of_r²SCAN's_distance": {"ZBL": 9.5, "Kr–C": -4.3, "Molière": -3.4}, "of_the_methods_but_Hartree–Fock": {"spread_in_%_of_r²SCAN's_distance": 5.7, "against_ZBL": "all stop the atoms closer together"}}, {"energy_eV": 10, "distance_Å": {"r²SCAN": 1.803, "LDA": 1.774, "PBE0": 1.81, "ωB97M-V": 1.822, "Hartree–Fock": 1.863, "MP2": 1.808, "CCSD(T)": 1.825, "ZBL": 1.894, "Kr–C": 1.723, "Molière": 1.76}, "formulas'_errors_in_%_of_r²SCAN's_distance": {"ZBL": 5.1, "Kr–C": -4.4, "Molière": -2.4}, "of_the_methods_but_Hartree–Fock": {"spread_in_%_of_r²SCAN's_distance": 2.8, "against_ZBL": "all stop the atoms closer together"}}, {"energy_eV": 30, "distance_Å": {"r²SCAN": 1.495, "LDA": 1.482, "PBE0": 1.498, "ωB97M-V": 1.502, "Hartree–Fock": 1.519, "MP2": 1.495, "CCSD(T)": 1.503, "ZBL": 1.54, "Kr–C": 1.445, "Molière": 1.497}, "formulas'_errors_in_%_of_r²SCAN's_distance": {"ZBL": 3.0, "Kr–C": -3.4, "Molière": 0.1}, "of_the_methods_but_Hartree–Fock": {"spread_in_%_of_r²SCAN's_distance": 1.4, "against_ZBL": "all stop the atoms closer together"}}, {"energy_eV": 100, "distance_Å": {"r²SCAN": 1.179, "LDA": 1.175, "PBE0": 1.18, "ωB97M-V": 1.181, "Hartree–Fock": 1.186, "MP2": 1.18, "CCSD(T)": 1.182, "ZBL": 1.202, "Kr–C": 1.153, "Molière": 1.218}, "formulas'_errors_in_%_of_r²SCAN's_distance": {"ZBL": 1.9, "Kr–C": -2.2, "Molière": 3.3}, "of_the_methods_but_Hartree–Fock": {"spread_in_%_of_r²SCAN's_distance": 0.6, "against_ZBL": "all stop the atoms closer together"}}, {"energy_eV": 300, "distance_Å": {"r²SCAN": 0.927, "LDA": 0.925, "PBE0": 0.927, "ωB97M-V": 0.928, "Hartree–Fock": 0.929, "MP2": 0.927, "CCSD(T)": 0.928, "ZBL": 0.933, "Kr–C": 0.905, "Molière": 0.973}, "formulas'_errors_in_%_of_r²SCAN's_distance": {"ZBL": 0.7, "Kr–C": -2.4, "Molière": 5.0}, "of_the_methods_but_Hartree–Fock": {"spread_in_%_of_r²SCAN's_distance": 0.4, "against_ZBL": "all stop the atoms closer together"}}, {"energy_eV": 1000, "distance_Å": {"r²SCAN": 0.687, "LDA": 0.686, "PBE0": 0.687, "ωB97M-V": 0.688, "Hartree–Fock": 0.689, "MP2": 0.688, "CCSD(T)": 0.688, "ZBL": 0.679, "Kr–C": 0.661, "Molière": 0.72}, "formulas'_errors_in_%_of_r²SCAN's_distance": {"ZBL": -1.2, "Kr–C": -3.8, "Molière": 4.8}, "of_the_methods_but_Hartree–Fock": {"spread_in_%_of_r²SCAN's_distance": 0.3, "against_ZBL": "all stop the atoms farther apart"}}, {"energy_eV": 3000, "distance_Å": {"r²SCAN": 0.4841, "LDA": 0.4834, "PBE0": 0.484, "ωB97M-V": 0.4842, "Hartree–Fock": 0.4846, "MP2": 0.4843, "CCSD(T)": 0.4844, "ZBL": 0.4846, "Kr–C": 0.4742, "Molière": 0.511}, "formulas'_errors_in_%_of_r²SCAN's_distance": {"ZBL": 0.1, "Kr–C": -2.1, "Molière": 5.5}, "of_the_methods_but_Hartree–Fock": {"spread_in_%_of_r²SCAN's_distance": 0.2, "against_ZBL": "all stop the atoms closer together"}}]}, "momentum_transfer_cross_section": {"about": "The classical scattering integral of 1 − cos θ over the impact area, at that energy in the centre-of-mass frame, by our own quadrature. A calculated curve counts only where it's positive, so the pair's attraction is left out. The nuclear stopping is the energy that the moving atom loses to one at rest, integrated over the impact area, and so is that area times half its loss in a head-on collision. It's for the elements' mean masses, and leaves out electronic stopping.", "values": [{"energy_eV": 100, "area_Å²": {"r²SCAN": 5.06, "LDA": 5.01, "PBE0": 5.06, "ωB97M-V": 5.07, "Hartree–Fock": 5.13, "MP2": 5.05, "CCSD(T)": 5.08, "ZBL": 5.26, "Kr–C": 4.79, "Molière": 5.27}, "formulas'_errors_in_%_of_r²SCAN's_area": {"ZBL": 4.0, "Kr–C": -5.2, "Molière": 4.2}, "nuclear_stopping": {"Y on Cd": {"energy_in_the_laboratory_eV": 179, "eV_Å²": {"r²SCAN": 447.0, "ZBL": 465.0}}, "Cd on Y": {"energy_in_the_laboratory_eV": 226, "eV_Å²": {"r²SCAN": 565.0, "ZBL": 588.0}}}}, {"energy_eV": 300, "area_Å²": {"r²SCAN": 3.17, "LDA": 3.15, "PBE0": 3.17, "ωB97M-V": 3.17, "Hartree–Fock": 3.18, "MP2": 3.17, "CCSD(T)": 3.17, "ZBL": 3.24, "Kr–C": 3.04, "Molière": 3.47}, "formulas'_errors_in_%_of_r²SCAN's_area": {"ZBL": 2.4, "Kr–C": -4.2, "Molière": 9.4}, "nuclear_stopping": {"Y on Cd": {"energy_in_the_laboratory_eV": 537, "eV_Å²": {"r²SCAN": 839.0, "ZBL": 859.0}}, "Cd on Y": {"energy_in_the_laboratory_eV": 679, "eV_Å²": {"r²SCAN": 1060.0, "ZBL": 1090.0}}}}, {"energy_eV": 1000, "area_Å²": {"r²SCAN": 1.8, "LDA": 1.8, "PBE0": 1.8, "ωB97M-V": 1.8, "Hartree–Fock": 1.81, "MP2": 1.8, "CCSD(T)": 1.81, "ZBL": 1.78, "Kr–C": 1.69, "Molière": 1.99}, "formulas'_errors_in_%_of_r²SCAN's_area": {"ZBL": -1.4, "Kr–C": -6.5, "Molière": 10.3}, "nuclear_stopping": {"Y on Cd": {"energy_in_the_laboratory_eV": 1791, "eV_Å²": {"r²SCAN": 1590.0, "ZBL": 1570.0}}, "Cd on Y": {"energy_in_the_laboratory_eV": 2264, "eV_Å²": {"r²SCAN": 2010.0, "ZBL": 1990.0}}}}, {"energy_eV": 3000, "area_Å²": {"r²SCAN": 0.955, "LDA": 0.952, "PBE0": 0.954, "ωB97M-V": 0.955, "Hartree–Fock": 0.957, "MP2": 0.956, "CCSD(T)": 0.956, "ZBL": 0.944, "Kr–C": 0.901, "Molière": 1.06}, "formulas'_errors_in_%_of_r²SCAN's_area": {"ZBL": -1.2, "Kr–C": -5.7, "Molière": 11.3}, "nuclear_stopping": {"Y on Cd": {"energy_in_the_laboratory_eV": 5373, "eV_Å²": {"r²SCAN": 2530.0, "ZBL": 2500.0}}, "Cd on Y": {"energy_in_the_laboratory_eV": 6793, "eV_Å²": {"r²SCAN": 3200.0, "ZBL": 3160.0}}}}]}, "electronic_states": {"about": "In r²SCAN. The screening is the energy as a share of the bare nuclei's repulsion. The spin is the excess of electrons with one spin over those with the other, or 2S. Where S² is well over S(S + 1), the determinant mixes several spin states, and its spin needn't be the true ground state's. Other methods' spins are given where their lowest configuration's differs. A dipole is positive if the second atom's end is. The next configuration's energy is over the lowest's, and is given only where one that was run lies within 1 eV. It has to differ in its numbers of σ, π, δ or φ electrons, or of doubly filled orbitals.", "values": [{"distance_Å": 0.3, "screening": 0.123, "electrons": "32 σ, 39 π, 12 δ, 4 φ", "spin": 1, "S²": 0.78, "highest_filled_level_eV": -4.33, "dipole_D": -0.5, "spin_in_other_methods": {"Hartree–Fock": 3}, "next_configuration_eV": 0.09, "starts_tried": 21}, {"distance_Å": 0.35, "screening": 0.0982, "electrons": "33 σ, 38 π, 12 δ, 4 φ", "spin": 3, "S²": 3.76, "highest_filled_level_eV": -4.49, "dipole_D": -2.57, "next_configuration_eV": 0.78, "starts_tried": 21}, {"distance_Å": 0.4, "screening": 0.0784, "electrons": "34 σ, 37 π, 12 δ, 4 φ", "spin": 3, "S²": 3.75, "highest_filled_level_eV": -3.2, "dipole_D": -0.83, "spin_in_other_methods": {"LDA": 1, "ωB97M-V": 1}, "next_configuration_eV": 0.16, "starts_tried": 23}, {"distance_Å": 0.45, "screening": 0.0623, "electrons": "36 σ, 36 π, 13 δ, 2 φ", "spin": 3, "S²": 3.77, "highest_filled_level_eV": -3.99, "dipole_D": -0.92, "spin_in_other_methods": {"Hartree–Fock": 5}, "next_configuration_eV": 0.06, "starts_tried": 28}, {"distance_Å": 0.5, "screening": 0.0505, "electrons": "36 σ, 36 π, 14 δ, 1 φ", "spin": 3, "S²": 3.76, "highest_filled_level_eV": -3.67, "dipole_D": -1.96, "spin_in_other_methods": {"Hartree–Fock": 5}, "next_configuration_eV": 0.83, "starts_tried": 28}, {"distance_Å": 0.6, "screening": 0.0348, "electrons": "35 σ, 38 π, 14 δ", "spin": 5, "S²": 8.75, "highest_filled_level_eV": -3.3, "dipole_D": -3.09, "spin_in_other_methods": {"ωB97M-V": 3, "CCSD(T)": 3}, "next_configuration_eV": 0.29, "starts_tried": 24}, {"distance_Å": 0.7, "screening": 0.0244, "electrons": "36 σ, 38 π, 13 δ", "spin": 3, "S²": 3.77, "highest_filled_level_eV": -3.58, "dipole_D": -5.2, "next_configuration_eV": 0.58, "starts_tried": 25}, {"distance_Å": 0.8, "screening": 0.0167, "electrons": "36 σ, 38 π, 13 δ", "spin": 3, "S²": 3.78, "highest_filled_level_eV": -2.83, "dipole_D": -4.56, "spin_in_other_methods": {"LDA": 1, "PBE0": 1, "ωB97M-V": 1, "MP2": 1, "CCSD(T)": 1}, "next_configuration_eV": 0.11, "starts_tried": 19}, {"distance_Å": 0.9, "screening": 0.0114, "electrons": "36 σ, 38 π, 13 δ", "spin": 3, "S²": 3.78, "highest_filled_level_eV": -2.75, "dipole_D": -4.76, "spin_in_other_methods": {"LDA": 1, "ωB97M-V": 1, "MP2": 1, "CCSD(T)": 1}, "next_configuration_eV": 0.14, "starts_tried": 18}, {"distance_Å": 1.0, "screening": 0.00794, "electrons": "36 σ, 38 π, 13 δ", "spin": 3, "S²": 3.78, "highest_filled_level_eV": -2.93, "dipole_D": -5.29, "spin_in_other_methods": {"MP2": 1, "CCSD(T)": 1}, "next_configuration_eV": 0.38, "starts_tried": 20}, {"distance_Å": 1.1, "screening": 0.00566, "electrons": "36 σ, 38 π, 13 δ", "spin": 3, "S²": 3.77, "highest_filled_level_eV": -3.14, "dipole_D": -5.84, "next_configuration_eV": 0.58, "starts_tried": 21}, {"distance_Å": 1.2, "screening": 0.0041, "electrons": "36 σ, 38 π, 13 δ", "spin": 3, "S²": 3.77, "highest_filled_level_eV": -3.28, "dipole_D": -6.29, "next_configuration_eV": 0.54, "starts_tried": 24}, {"distance_Å": 1.3, "screening": 0.003, "electrons": "36 σ, 38 π, 13 δ", "spin": 3, "S²": 3.77, "highest_filled_level_eV": -3.32, "dipole_D": -6.56, "next_configuration_eV": 0.43, "starts_tried": 23}, {"distance_Å": 1.4, "screening": 0.00221, "electrons": "36 σ, 38 π, 13 δ", "spin": 3, "S²": 3.77, "highest_filled_level_eV": -3.26, "dipole_D": -6.67, "next_configuration_eV": 0.27, "starts_tried": 25}, {"distance_Å": 1.5, "screening": 0.00164, "electrons": "36 σ, 38 π, 13 δ", "spin": 3, "S²": 3.77, "highest_filled_level_eV": -3.13, "dipole_D": -6.62, "next_configuration_eV": 0.08, "starts_tried": 21}, {"distance_Å": 1.6, "screening": 0.00122, "electrons": "37 σ, 38 π, 12 δ", "spin": 3, "S²": 3.75, "highest_filled_level_eV": -3.77, "dipole_D": -3.17, "next_configuration_eV": 0.13, "starts_tried": 21}, {"distance_Å": 1.8, "screening": 0.000674, "electrons": "37 σ, 38 π, 12 δ", "spin": 3, "S²": 3.75, "highest_filled_level_eV": -3.69, "dipole_D": -2.76, "next_configuration_eV": 0.49, "starts_tried": 20}, {"distance_Å": 2.0, "screening": 0.000363, "electrons": "37 σ, 38 π, 12 δ", "spin": 3, "S²": 3.76, "highest_filled_level_eV": -3.66, "dipole_D": -2.35, "next_configuration_eV": 0.63, "starts_tried": 20}, {"distance_Å": 2.2, "screening": 0.000181, "electrons": "37 σ, 38 π, 12 δ", "spin": 3, "S²": 3.76, "highest_filled_level_eV": -3.66, "dipole_D": -2.05, "next_configuration_eV": 0.43, "starts_tried": 23}, {"distance_Å": 2.4, "screening": 7.63e-05, "electrons": "37 σ, 38 π, 12 δ", "spin": 3, "S²": 3.76, "highest_filled_level_eV": -3.54, "dipole_D": -1.9, "spin_in_other_methods": {"ωB97M-V": 1, "CCSD(T)": 1}, "next_configuration_eV": 0.44, "starts_tried": 22}, {"distance_Å": 2.6, "screening": 2.01e-05, "electrons": "37 σ, 38 π, 12 δ", "spin": 3, "S²": 3.76, "highest_filled_level_eV": -3.37, "dipole_D": -1.85, "spin_in_other_methods": {"LDA": 1, "ωB97M-V": 1, "MP2": 1, "CCSD(T)": 1}, "next_configuration_eV": 0.11, "starts_tried": 21}, {"distance_Å": 2.8, "screening": -9.32e-06, "electrons": "38 σ, 37 π, 12 δ", "spin": 1, "S²": 1.35, "highest_filled_level_eV": -3.6, "dipole_D": -0.17, "next_configuration_eV": 0.04, "starts_tried": 22}, {"distance_Å": 3.0, "screening": -2.95e-05, "electrons": "38 σ, 37 π, 12 δ", "spin": 1, "S²": 1.32, "highest_filled_level_eV": -3.5, "dipole_D": -0.21, "next_configuration_eV": 0.17, "starts_tried": 19}]}, "convergence_with_the_basis": [{"distance_Å": 0.5, "r²SCAN_eV": {"double_zeta": 2740.7, "triple_zeta": 2722.3, "quadruple_zeta": 2714.1}, "triple_over_quadruple_in_%": 0.3}, {"distance_Å": 0.9, "r²SCAN_eV": {"double_zeta": 343.7, "triple_zeta": 341.2, "quadruple_zeta": 340.0}, "triple_over_quadruple_in_%": 0.3}, {"distance_Å": 1.5, "r²SCAN_eV": {"double_zeta": 29.86, "triple_zeta": 29.51, "quadruple_zeta": 29.36}, "triple_over_quadruple_in_%": 0.5}, {"distance_Å": 2.2, "r²SCAN_eV": {"double_zeta": 2.245, "triple_zeta": 2.22, "quadruple_zeta": 2.215}, "triple_over_quadruple_in_%": 0.2}], "against_VASP": {"about": "How close VASP's PAW files can come. These are other runs than those above: r²SCAN without spin and with Fermi smearing of 0.3 eV, for the pair and its atoms, so that both codes treat spin and occupations alike. The values are free energies. VASP had its PBE-made files, a cubic box of 11 Å and the stated cutoff. Its error is against PySCF with all electrons, and includes those of its frozen cores, its overlapping spheres, its cutoff and its box, and that of PySCF's basis. The box's reached 3.5% in tests with Cs, at 3 eV. VASP's error is given as a percentage only where the all-electron repulsion is over 3 eV. A null is a run that didn't converge or finish, as VASP's may not where its spheres overlap far.", "values": [{"distance_Å": 1.0, "all_electrons_eV": 213.9, "VASP_eV": {"Y_sv and Cd at 400 eV": 203.8, "Y_sv_GW and Cd_sv_GW at 900 eV": 226.1}, "error_in_%": {"Y_sv and Cd at 400 eV": -4.7, "Y_sv_GW and Cd_sv_GW at 900 eV": 5.7}}, {"distance_Å": 1.1, "all_electrons_eV": 138.7, "VASP_eV": {"Y_sv and Cd at 400 eV": 130.9, "Y_sv_GW and Cd_sv_GW at 900 eV": 144.2}, "error_in_%": {"Y_sv and Cd at 400 eV": -5.6, "Y_sv_GW and Cd_sv_GW at 900 eV": 4.0}}, {"distance_Å": 1.2, "all_electrons_eV": 92.16, "VASP_eV": {"Y_sv and Cd at 400 eV": 87.84, "Y_sv_GW and Cd_sv_GW at 900 eV": 94.12}, "error_in_%": {"Y_sv and Cd at 400 eV": -4.7, "Y_sv_GW and Cd_sv_GW at 900 eV": 2.1}}, {"distance_Å": 1.3, "all_electrons_eV": 62.26, "VASP_eV": {"Y_sv and Cd at 400 eV": 62.88, "Y_sv_GW and Cd_sv_GW at 900 eV": 62.84}, "error_in_%": {"Y_sv and Cd at 400 eV": 1.0, "Y_sv_GW and Cd_sv_GW at 900 eV": 0.9}}, {"distance_Å": 1.4, "all_electrons_eV": 42.55, "VASP_eV": {"Y_sv and Cd at 400 eV": 45.59, "Y_sv_GW and Cd_sv_GW at 900 eV": 42.67}, "error_in_%": {"Y_sv and Cd at 400 eV": 7.1, "Y_sv_GW and Cd_sv_GW at 900 eV": 0.3}}, {"distance_Å": 1.5, "all_electrons_eV": 29.35, "VASP_eV": {"Y_sv and Cd at 400 eV": 32.14, "Y_sv_GW and Cd_sv_GW at 900 eV": 29.34}, "error_in_%": {"Y_sv and Cd at 400 eV": 9.5, "Y_sv_GW and Cd_sv_GW at 900 eV": 0.0}}, {"distance_Å": 1.6, "all_electrons_eV": 20.41, "VASP_eV": {"Y_sv and Cd at 400 eV": 22.2, "Y_sv_GW and Cd_sv_GW at 900 eV": 20.37}, "error_in_%": {"Y_sv and Cd at 400 eV": 8.8, "Y_sv_GW and Cd_sv_GW at 900 eV": -0.2}}, {"distance_Å": 1.8, "all_electrons_eV": 10.03, "VASP_eV": {"Y_sv and Cd at 400 eV": 10.58, "Y_sv_GW and Cd_sv_GW at 900 eV": 10.01}, "error_in_%": {"Y_sv and Cd at 400 eV": 5.4, "Y_sv_GW and Cd_sv_GW at 900 eV": -0.2}}, {"distance_Å": 2.0, "all_electrons_eV": 4.929, "VASP_eV": {"Y_sv and Cd at 400 eV": 5.136, "Y_sv_GW and Cd_sv_GW at 900 eV": 4.92}, "error_in_%": {"Y_sv and Cd at 400 eV": 4.2, "Y_sv_GW and Cd_sv_GW at 900 eV": -0.2}}, {"distance_Å": 2.2, "all_electrons_eV": 2.303, "VASP_eV": {"Y_sv and Cd at 400 eV": 2.396, "Y_sv_GW and Cd_sv_GW at 900 eV": 2.307}}]}, "notes_on_the_results": {"doubts": ["At 2.4 Å a coupled-cluster amplitude is over 0.25, so one determinant describes the pair poorly, and MP2 and CCSD(T) are less sure there."]}, "run_times": ["a free atom's levels in PySCF, in r²SCAN and then Hartree–Fock, to choose its frozen core, 2 runs (1 atoms): 3 to 4 s each on 16 vCPUs (AMD EPYC).", "all-electron runs of a free atom in PySCF: a search of its configurations in r²SCAN, and then LDA, PBE0, ωB97M-V, Hartree–Fock, MP2 and CCSD(T), 2 runs (1 atoms): 17 to 101 s each on 16 vCPUs (AMD EPYC).", "all-electron runs of the pair at each distance in PySCF: a search of its configurations in r²SCAN, and then LDA, PBE0, ωB97M-V, Hartree–Fock, MP2 and CCSD(T) (2 atoms): 8,809 s on 32 vCPUs (AMD EPYC).", "a search of the pair's configurations, in all-electron Hartree–Fock in PySCF (2 atoms): 4,660 s on 16 vCPUs (AMD EPYC).", "all-electron runs of a free atom in PySCF, from each high-spin filling of its s and d orbitals: r²SCAN, LDA, PBE0, ωB97M-V, Hartree–Fock, MP2 and CCSD(T) (1 atoms): 120 s on 16 vCPUs (AMD EPYC).", "all-electron r²SCAN single points without spin in PySCF, of the pair and its atoms (2 atoms): 103 s on 16 vCPUs (AMD EPYC)."]}